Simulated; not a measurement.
{"material": "amorphous SiO₂/largely crystalline HfO₂ with an oxide layer of 75% Ge and 25% In", "family": "dipole layers between amorphous silica and largely crystalline hafnia", "design": {"dopant": "In", "codopant": "Ge", "share": 75}, "added_cations_1e14_per_cm2": {"Ge": 5.44, "In": 1.81}, "method": "Learned potentials made this structure. NEP89 quenched the two films, and PET-MAD relaxed them, and then, with every mass set to 25 u, melted the middle of the stack at 5000 K, held it at 3200 K for 4.5 ps, cooled it to 1400 K in 9 ps and then to 100 K, and relaxed it. r²SCAN at 500 eV (PAW, Γ point, dipole correction) then relaxed it for up to 12 steps, towards 0.12 eV/Å. Atoms tagged 0 stayed where the potentials put them, and those tagged 2 moved as one body. The undoped stacks' and crystalline oxides' values were calculated beforehand in the DFT code, with the same PAW files. A threshold shift is the vacuum step of a blank, which is the same stack with a layer of HfO₂, less this stack's.", "check_against_measurements": "This method missed its check: for six elements, differences between mean shifts were 0.32 V off, where 0.25 was allowed and predicting no change gives 0.44. That supports a large change's direction, and not its size. The other quantities are unchecked. No measured shift was compared for Ge. No measured shift was compared for In.", "limits": "There is no silicon channel, gate metal or fixed charge, and the layer was put at the interface by hand. The potentials have no explicit long-range electrostatics. PET-MAD's energies favour large dipoles more than r²SCAN's do, so it probably exaggerates differences between layers. The slab's free faces can set its gap. The melt's height is fixed by an assumed volume for each oxide, which the added thickness mostly repeats.", "note": "This is one small glass. Its step scatters from glass to glass by 0.6 to 1.2 V, depending on the layer, so only the mean of many is a prediction. A state's shares are as the DFT code divides it among the atoms, and another division would give other shares.", "zero_of_the_shifts": "The blank only adds HfO₂ to HfO₂, which should shift nothing, yet its vacuum step lies 0.26 ± 0.05 V from that of the stack with no layer, for an unknown cause. So the zero of these shifts is unsure by about that much, and those from the blank were mostly more negative than the measured ones. This layer's mean shift is negative from the blank and positive from the stack with no layer, so the calculation doesn't show which way it moves a threshold.", "threshold_shift_of_all_cells_V": {"mean": -0.107, "standard_error": 0.071, "cells": 124, "mean_from_the_stack_with_no_layer": 0.168}, "left_out_of_the_mean_because": "the gap was under 0.2 eV", "r2SCAN": {"vacuum_step_hafnia_less_silica_eV": -2.272, "slab_gap_eV": 0.151, "highest_filled_state_shares": {"Si": 0.07, "O": 0.93, "Hf": 0.0, "Ge": 0.0, "In": 0.0}, "lowest_empty_state_shares": {"Si": 0.02, "O": 0.53, "Hf": 0.06, "Ge": 0.05, "In": 0.34}, "threshold_shift_V": 1.112, "largest_force_left_eV_per_angstrom": 0.106, "dopants": {"Ge": {"effective_coordination_number": 4.31, "oxygen_bond_angstrom": 1.778, "share_of_its_oxygens_on_Si": 0.33, "share_of_its_oxygens_on_Hf": 0.5}, "In": {"effective_coordination_number": 4.3, "oxygen_bond_angstrom": 2.125, "share_of_its_oxygens_on_Si": 0.38, "share_of_its_oxygens_on_Hf": 0.62}}, "Si_O_Si_bridges": 42, "oxygens_on_one_Si": 13, "O_O_bonds": 0}, "structure_from_the_learned_potentials": {"cell_angstrom": [10.5, 10.5, 29.0], "elements": "Si Si O O Si O Si O Si Si O O O O O O Si O O Si O O Si O O O O O Si O O O O Si O O Si Si O O Si O Si Si O O Si Si O O O O O O Si O O O O O O O Si O O Si O Si Si O O Si O O O O O O Hf O Hf O O O Hf O O O O O O O Hf O O Hf O O O Hf O Hf Hf Hf Hf O Hf O Hf Hf O Hf O O O O O Hf O O Hf Hf O O Hf Hf O O O O O O O O O Hf Hf O O O Hf O Hf Hf O Ge O O O Ge O Ge O O O Ge Ge In O Ge O O O O In O O", "tags": "01010000111000011101111001001111111001100001110001010110001110011110111022211112211121111122122211112122122121122121211221212111121112221121111211111111111111111111111", "positions_angstrom": [[4.026, 0.804, 5.975], [7.786, 4.009, 11.841], [7.85, 9.579, 5.129], [7.521, 6.978, 9.646], [6.425, 9.243, 5.887], [7.815, 1.216, 8.343], [9.622, 6.257, 5.804], [5.628, 2.714, 8.622], [1.107, 8.458, 15.586], [2.697, 2.82, 10.518], [0.686, 6.224, 12.473], [0.784, 2.546, 5.284], [5.471, 4.987, 5.335], [0.204, 5.222, 5.104], [9.85, 6.064, 7.423], [5.006, 7.706, 8.803], [6.859, 2.026, 9.445], [9.869, 1.894, 10.732], [6.724, 6.075, 7.396], [6.141, 6.625, 8.82], [10.202, 4.046, 9.152], [3.577, 4.008, 9.95], [10.335, 3.46, 10.62], [9.876, 7.841, 5.457], [8.093, 5.905, 5.295], [3.634, 2.121, 11.653], [2.8, 4.302, 5.223], [1.184, 4.244, 7.297], [0.231, 6.0, 14.001], [6.443, 0.786, 10.439], [0.894, 6.2, 9.61], [2.265, 1.891, 9.269], [7.581, 2.894, 13.003], [4.79, 4.104, 8.893], [5.702, 5.229, 9.549], [3.598, 0.368, 7.508], [8.024, 10.09, 8.252], [0.53, 6.965, 11.028], [6.602, 8.212, 18.103], [4.524, 2.376, 5.819], [1.084, 0.961, 5.587], [5.212, 10.276, 5.503], [9.383, 9.387, 5.699], [8.128, 8.152, 10.502], [9.362, 4.319, 11.596], [10.489, 9.61, 14.922], [1.238, 4.073, 5.685], [2.177, 0.593, 8.297], [4.113, 4.438, 7.476], [3.354, 9.906, 11.664], [6.049, 7.687, 5.488], [1.672, 8.074, 11.145], [2.629, 0.649, 5.106], [8.476, 9.504, 9.669], [6.963, 10.411, 11.708], [6.734, 9.429, 7.489], [9.28, 9.691, 7.304], [1.032, 0.646, 7.175], [7.341, 3.248, 10.452], [1.36, 3.431, 11.205], [1.863, 9.915, 9.364], [10.432, 10.447, 5.006], [4.257, 4.004, 5.918], [7.023, 8.802, 11.534], [7.094, 5.39, 12.512], [9.979, 0.9, 11.988], [8.484, 0.301, 12.222], [0.467, 5.274, 8.317], [1.933, 9.617, 10.939], [9.268, 5.295, 14.082], [0.77, 10.435, 11.803], [6.55, 6.152, 5.802], [5.427, 9.626, 23.182], [7.893, 8.207, 21.84], [2.877, 9.75, 23.296], [2.201, 9.885, 15.828], [8.936, 4.743, 17.638], [0.082, 0.996, 21.211], [5.186, 1.053, 19.114], [10.4, 9.778, 23.339], [9.729, 1.203, 22.986], [0.975, 8.375, 17.278], [0.132, 8.086, 21.266], [6.412, 4.824, 17.619], [9.496, 4.541, 22.853], [7.91, 0.1, 14.899], [10.27, 1.596, 13.478], [9.208, 6.649, 19.087], [6.887, 2.858, 15.762], [0.106, 4.67, 21.203], [2.988, 6.407, 23.223], [7.917, 4.355, 21.669], [7.955, 2.954, 17.675], [0.492, 2.866, 23.132], [8.362, 6.233, 23.314], [6.648, 9.811, 21.613], [1.902, 2.517, 15.752], [6.801, 10.312, 19.643], [5.361, 4.67, 21.234], [5.504, 4.502, 15.894], [5.456, 1.151, 21.377], [4.9, 7.854, 19.091], [4.132, 8.089, 22.734], [1.822, 2.862, 21.607], [7.684, 6.447, 17.828], [2.644, 8.116, 21.32], [1.533, 9.813, 21.689], [1.192, 4.845, 14.616], [4.184, 0.903, 22.986], [10.172, 0.956, 19.116], [8.611, 0.953, 17.681], [9.554, 7.882, 22.891], [0.302, 6.293, 23.195], [5.368, 8.13, 21.067], [2.722, 4.655, 21.379], [1.28, 9.736, 19.596], [5.709, 1.594, 23.994], [5.1, 4.46, 19.222], [9.352, 2.822, 19.214], [8.579, 2.813, 23.695], [6.858, 6.182, 21.796], [10.447, 4.657, 19.107], [7.967, 0.723, 22.265], [3.751, 1.021, 17.415], [4.251, 4.79, 22.888], [2.55, 2.731, 17.902], [9.206, 9.561, 19.084], [4.04, 9.769, 19.306], [6.648, 6.186, 19.648], [3.408, 2.867, 23.057], [4.044, 6.106, 19.01], [1.202, 6.331, 19.54], [3.934, 2.712, 19.474], [5.48, 6.619, 23.17], [2.662, 0.998, 21.465], [1.615, 6.317, 21.625], [8.33, 1.986, 14.534], [5.083, 8.774, 14.866], [5.94, 4.146, 23.674], [6.468, 2.682, 18.971], [2.505, 9.889, 17.903], [7.064, 5.931, 15.537], [0.125, 8.017, 19.11], [6.769, 2.66, 22.755], [1.12, 4.296, 17.424], [7.789, 6.209, 13.957], [6.162, 0.264, 17.31], [5.837, 0.345, 12.835], [4.134, 3.844, 17.169], [4.152, 0.697, 12.491], [1.358, 3.044, 19.59], [7.645, 9.84, 18.005], [9.616, 2.869, 15.846], [8.115, 7.941, 13.859], [2.352, 7.646, 14.868], [8.746, 9.068, 15.05], [0.646, 3.741, 15.817], [1.445, 0.87, 14.6], [1.194, 1.063, 17.857], [3.958, 7.651, 15.548], [3.812, 8.29, 17.255], [4.398, 5.994, 15.317], [8.482, 8.595, 16.731], [9.544, 7.621, 11.086], [4.837, 0.099, 15.704], [0.032, 7.227, 15.075], [3.586, 0.95, 14.14]]}, "structure_after_r2SCAN": {"cell_angstrom": [10.5, 10.5, 29.0], "elements": "Si Si O O Si O Si O Si Si O O O O O O Si O O Si O O Si O O O O O Si O O O O Si O O Si Si O O Si O Si Si O O Si Si O O O O O O Si O O O O O O O Si O O Si O Si Si O O Si O O O O O O Hf O Hf O O O Hf O O O O O O O Hf O O Hf O O O Hf O Hf Hf Hf Hf O Hf O Hf Hf O Hf O O O O O Hf O O Hf Hf O O Hf Hf O O O O O O O O O Hf Hf O O O Hf O Hf Hf O Ge O O O Ge O Ge O O O Ge Ge In O Ge O O O O In O O", "tags": "01010000111000011101111001001111111001100001110001010110001110011110111022211112211121111122122211112122122121122121211221212111121112221121111211111111111111111111111", "positions_angstrom": [[4.026, 0.804, 5.975], [7.759, 3.778, 11.791], [7.85, 9.579, 5.129], [7.635, 6.882, 9.601], [6.425, 9.243, 5.887], [7.815, 1.216, 8.343], [9.622, 6.257, 5.804], [5.628, 2.714, 8.622], [1.081, 7.873, 15.369], [2.746, 2.774, 10.558], [0.605, 5.963, 12.374], [0.784, 2.546, 5.284], [5.471, 4.987, 5.335], [0.204, 5.222, 5.104], [9.85, 6.064, 7.423], [5.101, 7.744, 8.953], [6.812, 1.954, 9.394], [10.01, 1.71, 10.575], [6.724, 6.075, 7.396], [6.155, 6.63, 8.843], [10.219, 4.052, 9.183], [3.607, 3.954, 9.964], [10.378, 3.319, 10.579], [9.876, 7.841, 5.457], [8.093, 5.905, 5.295], [3.669, 2.071, 11.719], [2.8, 4.302, 5.223], [1.184, 4.244, 7.297], [0.146, 5.501, 13.85], [6.364, 0.69, 10.37], [0.961, 6.188, 9.569], [2.294, 1.811, 9.344], [7.417, 2.691, 12.943], [4.807, 4.111, 8.887], [5.752, 5.19, 9.544], [3.598, 0.368, 7.508], [8.024, 10.09, 8.252], [0.576, 6.864, 11.014], [6.554, 7.499, 17.919], [4.524, 2.376, 5.819], [1.084, 0.961, 5.587], [5.212, 10.276, 5.503], [9.383, 9.387, 5.699], [8.192, 8.067, 10.453], [9.361, 4.002, 11.631], [10.459, 9.057, 14.703], [1.238, 4.073, 5.685], [2.177, 0.593, 8.297], [4.113, 4.438, 7.476], [3.463, 9.829, 11.391], [6.049, 7.687, 5.488], [1.765, 7.927, 11.198], [2.629, 0.649, 5.106], [8.464, 9.494, 9.679], [6.966, 10.285, 11.574], [6.734, 9.429, 7.489], [9.28, 9.691, 7.304], [1.032, 0.646, 7.175], [7.387, 3.098, 10.381], [1.382, 3.352, 11.213], [1.817, 9.819, 9.266], [10.432, 10.447, 5.006], [4.257, 4.004, 5.918], [7.096, 8.685, 11.519], [7.052, 5.158, 12.367], [10.049, 0.728, 11.837], [8.472, 0.29, 12.118], [0.467, 5.274, 8.317], [2.004, 9.446, 10.809], [9.171, 4.832, 14.002], [0.851, 10.246, 11.75], [6.55, 6.152, 5.802], [5.32, 8.87, 22.945], [7.785, 7.451, 21.602], [2.77, 8.994, 23.058], [2.181, 9.251, 15.569], [8.797, 4.014, 17.452], [-0.019, 0.266, 20.982], [5.098, 0.349, 18.882], [10.293, 9.021, 23.101], [9.621, 0.447, 22.748], [0.95, 7.764, 17.057], [0.023, 7.335, 21.032], [6.288, 4.127, 17.388], [9.388, 3.784, 22.615], [7.849, -0.413, 14.688], [10.286, 1.311, 13.364], [9.154, 5.96, 18.796], [6.756, 2.156, 15.56], [-0.002, 3.93, 20.967], [2.881, 5.651, 22.986], [7.809, 3.599, 21.431], [7.854, 2.221, 17.444], [0.385, 2.11, 22.895], [8.254, 5.477, 23.076], [6.541, 9.055, 21.375], [1.777, 1.898, 15.532], [6.728, 9.607, 19.427], [5.26, 3.909, 21.004], [5.408, 3.821, 15.667], [5.349, 0.395, 21.139], [4.813, 7.144, 18.84], [4.024, 7.333, 22.496], [1.714, 2.106, 21.369], [7.579, 5.722, 17.604], [2.537, 7.36, 21.082], [1.426, 9.057, 21.452], [1.061, 4.261, 14.377], [4.076, 0.147, 22.749], [10.117, 0.263, 18.882], [8.552, 0.249, 17.479], [9.446, 7.126, 22.653], [0.194, 5.536, 22.957], [5.254, 7.391, 20.828], [2.615, 3.898, 21.142], [1.233, 9.017, 19.37], [5.602, 0.837, 23.757], [4.996, 3.735, 18.984], [9.255, 2.106, 18.99], [8.472, 2.056, 23.457], [6.75, 5.425, 21.559], [10.328, 3.95, 18.867], [7.86, -0.033, 22.027], [3.7, 0.352, 17.176], [4.144, 4.034, 22.65], [2.446, 2.045, 17.648], [9.156, 8.862, 18.892], [3.966, 9.061, 19.076], [6.569, 5.437, 19.431], [3.3, 2.111, 22.82], [3.96, 5.398, 18.807], [1.109, 5.607, 19.314], [3.822, 1.998, 19.244], [5.373, 5.863, 22.933], [2.554, 0.242, 21.228], [1.508, 5.561, 21.388], [8.244, 1.476, 14.221], [5.04, 8.158, 14.644], [5.832, 3.39, 23.437], [6.362, 1.974, 18.741], [2.466, 9.21, 17.658], [6.979, 5.369, 15.427], [0.069, 7.315, 18.863], [6.662, 1.904, 22.517], [0.988, 3.622, 17.19], [7.71, 5.777, 13.882], [6.101, -0.444, 17.114], [5.876, 0.188, 12.762], [4.031, 3.168, 16.932], [4.192, 0.548, 12.361], [1.246, 2.302, 19.345], [7.588, 9.144, 17.811], [9.466, 2.272, 15.64], [8.078, 7.466, 13.709], [2.291, 7.015, 14.635], [8.713, 8.587, 14.879], [0.517, 3.119, 15.555], [1.429, 0.259, 14.36], [1.13, 0.352, 17.612], [3.911, 7.014, 15.286], [3.756, 7.581, 17.015], [4.357, 5.353, 15.083], [8.421, 8.032, 16.518], [9.641, 7.627, 11.046], [4.912, -0.476, 15.416], [-0.033, 6.679, 14.964], [3.585, 0.487, 14.011]]}, "run_times": ["melt and quench of 2 cells with the learned potential PET-MAD, 64 runs (167 atoms): 2,345 to 8,513 s each on 4 vCPUs (AMD EPYC, Intel Xeon).", "r²SCAN relaxation, 126 runs (167 atoms): 116 to 744 s each on 16 vCPUs (AMD EPYC, Intel Xeon).", "HSE06 single point, 4 runs (167 atoms): 436 to 985 s each on 16 vCPUs (AMD EPYC, Intel Xeon).", "r²SCAN relaxation (167 atoms): 988 s on 16 vCPUs (Intel Xeon)."]}